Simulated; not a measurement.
{"formula": "Sc6VO12", "space_group": "R-3", "property": "magnetic moments under pressure", "method": {"name": "r²SCAN, from cells of slightly less and more volume with the shape and atoms relaxed, at 0 K", "program": "dft", "known_error": "In our tests of r²SCAN on three strongly magnetic metals, the net moment's fall with pressure was within 12% of the measured one in two of them, but three times too small in YFe₂, and in 29 crystals whose d ln m/d ln V was 1 or more, another meta-GGA found no magnetic order in half, and typically differed by a factor of two in the rest."}, "notes": ["The remaining notes are on the crystal's structure and ground state.", "Without a U, r²SCAN can turn an insulating oxide or halide with moments into a metal.", "r²SCAN can give a metal moments that are too large, or that the real one lacks, and can choose the wrong order."], "caution": "Some of these results are doubtful; see the notes after them.", "structure": {"cell": {"a": 9.141, "c": 8.687}, "sites": [["Sc", "18f", 0.04, 0.2554, 0.6435], ["V", "3a", 0, 0, 0], ["O", "18f", 0.0281, 0.2186, 0.3966], ["O", "18f", 0.0325, 0.1872, 0.8836]], "relaxed_in": "r²SCAN", "starting_structure": "a calculated one from the Alexandria database"}, "values": {"log_moment_slope_with_log_volume": null, "hydrostatic_bulk_modulus_GPa": 140}, "ground_state": {"method": "r²SCAN", "program": "dft", "energy_above_hull_meV_per_atom": 100, "magnetic_order": "ferromagnetic"}, "notes_on_the_results": {"notes": ["With 2% less and more volume (steps of 0.02 in ln V), and the shape and atoms relaxed, in the same magnetic order, the pressure changes by +2.61 and −2.98 GPa, which is a bulk modulus of 140 GPa. Each 1% of volume changes a by 0.37% and c by 0.26%.", "The integral of the spin density's size, which is 0.07 μB per atom, changes by −7.18% when squeezed and by +2.98% when stretched. Those make no single slope, as where the spin state changes. The squeezed side alone gives a d ln m/d ln V of 3.59 and the stretched side 1.49, and neither counts as a result.", "Its elastic constants didn't settle whether the structure is mechanically stable, and these results are for it with its symmetry kept.", "The remaining notes are on the crystal's structure and ground state.", "The ground state's Fermi level lies about 0.2 eV below a gap of about 2.1 eV, with 1 hole between them for every 19 atoms."]}, "run_times": {"this_property": ["r²SCAN relaxation in a fixed cell, 7 runs (19 atoms, 8×8×8 k-mesh, spin-polarised): from 49 s (4 steps) to 73 s (6 steps) on 16 vCPUs (AMD EPYC), summing to 7.2 min."]}}